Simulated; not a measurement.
{"formula": "Y2Mn2Ga2C", "space_group": "C2/m", "property": "relaxed structure and formation energy", "method": {"name": "r²SCAN", "program": "dft", "known_error": "On magnetic metals in our tests, it missed measured formation enthalpies by 0.08 eV per atom and volumes by 2% on average. Its competing phases and elements may have used any of our builds. Put on one zero, their energies agreed within 0.13 meV per atom in nine of ten, but about one magnetic run in fifty ended in another state."}, "notes": ["A learned potential took the relaxation's first steps, and DFT finished it. No distortion of lower symmetry was looked for, except any that an order of spins or orbitals brings, so the crystal may be unstable against one.", "The hull is built from a list of measured and predicted phases of these elements, in the same method. Most of those were relaxed by a learned potential and then loosely by DFT, which in a few left the potential's cell as it was.", "In our tests the cohesive energies of 22 transition metals missed by 0.4 eV per atom on average, and a compound carries its elements' errors in proportion.", "The states at the Fermi level are averaged over about 0.1 eV.", "Our list of phases has no other structure of this formula, so none was compared.", "r²SCAN can give a metal moments that are too large, or that the real one lacks, and can choose the wrong order."], "values": {"formation_energy_eV_per_atom": -0.548, "energy_above_hull_meV_per_atom": 0, "cohesive_energy_eV_per_atom": 4.55, "band_gap_eV": 0.0, "states_at_fermi_level_per_eV_per_atom": 0.38, "unenhanced_sommerfeld_coefficient_mJ_per_K2_per_mol_of_atoms": 0.89, "density_g_per_cm3": 5.91, "volume_Å3_per_atom": 17.63, "magnetic_order": "antiferromagnetic", "kind_of_order_is_decided_in_this_method": true, "net_moment_μB_per_formula_unit": 0.0, "dimensions_of_bonding": 3, "is_polar": false, "nearest_neighbours_Å": {"Mn–C": 1.95, "Y–C": 2.5, "Ga–Ga": 2.55}, "neighbours": {"Y": "2 C at 2.50 Å (93° apart), 5 Ga (2 at 3.07, 1 at 3.09 and 2 at 3.16 Å), 5 Mn (2 at 3.12, 2 at 3.22 and 1 at 3.52 Å) and 3 Y (1 at 3.45 and 2 at 3.63 Å)", "Mn": "1 C at 1.95 Å, 3 Ga (2 at 2.56 and 1 at 2.70 Å), 2 Mn at 2.70 Å and 4 Y (2 at 3.12 and 2 at 3.22 Å)", "Ga": "1 Ga at 2.55 Å, 3 Mn (2 at 2.56 and 1 at 2.70 Å) and 5 Y (2 at 3.07, 1 at 3.09 and 2 at 3.16 Å)", "C": "2 Mn at 1.95 Å (180° apart) and 4 Y at 2.50 Å [CMn₂Y₄ octahedron]"}, "lowest_mixture_of_other_formulas": [{"formula": "YMnGa", "space_group": "P-62m", "share_of_atoms": 0.397, "formation_energy_eV_per_atom": -0.518, "structure_is_from": "our own calculations"}, {"formula": "Y11Mn12C18", "space_group": "I-43m", "share_of_atoms": 0.286, "formation_energy_eV_per_atom": -0.371, "structure_is_by_analogy": true}, {"formula": "YGa2", "space_group": "P6/mmm", "share_of_atoms": 0.23, "formation_energy_eV_per_atom": -0.773, "structure_is_from": "the Materials Project"}, {"formula": "Mn4C", "space_group": "Pm-3m", "share_of_atoms": 0.087, "formation_energy_eV_per_atom": -0.076, "structure_is_from": "our own calculations"}], "energy_above_that_mixture_meV_per_atom": -51}, "structure": {"cell": {"a": 11.254, "b": 3.629, "c": 7.428, "beta": 125.57}, "sites": [["Y", "4i", 0.4326, 0, 0.7236], ["Mn", "4i", 0.1951, 0, 0.0675], ["Ga", "4i", 0.1355, 0, 0.659], ["C", "2a", 0, 0, 0]], "relaxed_in": "r²SCAN", "before_relaxation": {"source": "a calculated one from the Alexandria database", "space_group": "C2/m", "cell": {"a": 10.713, "b": 3.649, "c": 7.234, "beta": 124.4}, "sites": [["Y", "4i", 0.4337, 0, 0.7184], ["Mn", "4i", 0.195, 0, 0.0601], ["Ga", "4i", 0.1428, 0, 0.675], ["C", "2a", 0, 0, 0]]}}, "notes_on_the_results": {"notes": ["The formation energy is relative to hcp Y (ferromagnetic in r²SCAN, unlike the real metal; the moments lower that metal by about 40 meV per Y atom), antiferromagnetic δ-Mn (lower in r²SCAN than its usual form), α-Ga and graphite.", "The relaxed crystal is itself among the listed phases, one from Alexandria."]}, "run_times": {"relaxation_and_ground_state": ["The learned potential PET-OMat, first guess at the structure, which DFT may not use (7 atoms): 8 s on 4 vCPUs (AMD EPYC).", "r²SCAN single point, 14 runs (7 atoms): from 13 s (80 k-points, spin-polarised) to 29 s (288 k-points, spin-polarised, light settings) on 4 vCPUs (AMD EPYC), summing to 4.6 min.", "r²SCAN single point, 18 runs (spin-polarised): from 9 s (14 atoms, 150 k-points, light settings) to 34 s (7 atoms, 756 k-points) on 16 vCPUs (AMD EPYC), summing to 4.8 min.", "r²SCAN relaxation, 5 runs (7 atoms): from 9 s (432 k-points, 4 steps) to 35 s (360 k-points, spin-polarised, 11 steps) on 16 vCPUs (AMD EPYC), summing to 1.8 min.", "r²SCAN single point with band energies (7 atoms, 756 k-points, bands at 482 k-points, spin-polarised): 54 s on 16 vCPUs (AMD EPYC).", "Together these used 2.3 vCPU-hours."]}}